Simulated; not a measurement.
{"formula": "SrHCl3", "space_group": "P2_1/c", "property": "band gap under pressure", "method": {"name": "r²SCAN, from cells of slightly less and more volume with the shape and atoms relaxed, at 0 K", "program": "dft", "known_error": "In our tests of r²SCAN on nine mostly stiff crystals without moments, the gap's dE/d ln V was on average 1.0 eV from the measured one and its dE/dP 7 meV per GPa, though a soft crystal's error per GPa can be many times that."}, "notes": ["The remaining notes are on the crystal's structure and ground state.", "The gap of a halide in r²SCAN is typically 25 to 35% too narrow, by our tests."], "caution": "Some of these results are doubtful; see the notes after them.", "structure": {"cell": {"a": 7.637, "b": 8.22, "c": 10.644, "beta": 134.23}, "sites": [["Sr", "4e", 0.1171, 0.1365, 0.2429], ["H", "4e", 0.2856, 0.5526, 0.156], ["Cl", "4e", 0.1175, 0.1623, 0.9695], ["Cl", "4e", 0.2863, 0.0036, 0.7759], ["Cl", "4e", 0.3284, 0.6347, 0.0095]], "relaxed_in": "r²SCAN", "starting_structure": "a calculated one from the Alexandria database"}, "values": {"gap_slope_with_pressure_meV_per_GPa": 88.8, "gap_slope_with_log_volume_eV": -2.39, "least_direct_gap_slope_with_log_volume_eV": null, "hydrostatic_bulk_modulus_GPa": 26.9}, "ground_state": {"method": "r²SCAN", "program": "dft", "energy_above_hull_meV_per_atom": 23, "band_gap_eV": 6.19, "magnetic_order": "none"}, "notes_on_the_results": {"notes": ["With 2% less and more volume (steps of 0.02 in ln V), and the shape and atoms relaxed, the pressure changes by +0.57 and −0.51 GPa, which is a bulk modulus of 26.9 GPa. Each 1% of volume changes a by 0.32%, b by 0.40% and c by 0.16%, and the angles too.", "The r²SCAN gap changes by +47 meV when squeezed and by −48 meV when stretched, so dE/d ln V is −2.39 eV and dE/dP is 88.8 meV per GPa.", "The least direct gap changes by +56 meV when squeezed and by −68 meV when stretched. Those make no single slope. The squeezed side alone gives a dE/d ln V of −2.81 eV and the stretched side −3.39, and neither counts as a result."]}, "run_times": {"this_property": ["r²SCAN relaxation in a fixed cell, 7 runs (20 atoms, 90 k-points): from 11 s (1 step) to 38 s (5 steps) on 16 vCPUs (Intel Xeon), summing to 2.9 min.", "r²SCAN single point with band energies, 3 runs (20 atoms, 3×3×3 k-mesh): from 9 s (bands at 37 k-points) to 15 s (bands at 46 k-points) on 16 vCPUs (Intel Xeon), summing to 38 s.", "Together these used 56 vCPU-minutes."]}}